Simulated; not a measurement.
{"material": "amorphous Er₀.₆Al₀.₄O₁.₅ on 4H-SiC", "family": "amorphous insulators on GaN and silicon carbide", "design": {"channel": "4H-SiC", "host": "Er", "guest": "Al", "share": 0.4, "nitrogen": 0}, "what": "band alignment of amorphous Er₀.₆Al₀.₄O₁.₅ on 4H-SiC(0001)", "method": "The line-up is the mean of 10 stacks in r²SCAN, and the insulator's edges are the median of 6 vibrating cells in dielectric-dependent PBE0. All were quenched with the learned potential PET-MAD. The channel's edges are HSE06's, with spin–orbit coupling. The code is our DFT code, but for the channel's lattice and spin–orbit shift and the permittivity, which are VASP's. The interfaces are abrupt, with no interlayer. A stack has a gap if r²SCAN gives it over 0.3 eV at its one k-point. The others are averaged in, and the barriers are unsound if they are the majority. The optical permittivity is from r²SCAN in VASP.", "check_against_measurements": {"summary": "Barriers for holes were compared with 18 photoemission values from three groups, mostly of simple oxides on GaN. A change of insulator within one group's values was 0.63 eV off, against 1.03 eV for predicting no change, but among the metal oxides alone it was hardly better than predicting no change. Barriers for electrons failed the same check (1.6 eV off, no better than no change), and oxynitrides, the interface's own dipole and the other properties are unchecked.", "properties": {"barrier for holes": {"bar": "missed, with an error in a change of 0.63 eV, where 0.5 was allowed and predicting no change gives 1.03", "least_change_taken_as_resolved": "0.65 eV"}}, "failed": {"barrier for electrons": "an error in a change of 1.63 eV, against a bar of 0.50 and 1.60 for predicting no change"}}, "known_limit": "Against 12 measured cases on GaN and SiC, ten of this method's conduction edges were within about 0.8 eV, as often high as low. MgO's was about 3 eV too low, and that of an oxide of Al and Ti 1.5 eV too high. So a change in the barrier for electrons between insulators was no better than predicting none. Where our DFT code holds a lanthanide's 4f shell in the core, it uses pslibrary's PAW files with an added f projector. That projector was set by agreement with VASP, so a repeat in VASP isn't wholly independent.", "caveats": ["The learned potential treated Er as Y. DFT has Er with its 4f shell in the core, so the edges leave out any 4f levels.", "By our own rule, a cell is partly crystallised if its cations' strongest Bragg peak is over half a perfect crystal's. Glassy ones have 0.15 to 0.4 of it, and some lie between.", "The hybrid's gaps of these glasses can miss those of real films by about 2 eV either way. Silica's is 9.9 eV against a measured 8.9 (Afanas'ev and Stesmans, 2000), and MgO's barriers on GaN are 2.3 eV for holes and 0.1 for electrons, against a measured 1.2 and 2.8 (Supardan and colleagues, 2019)."], "percent_of_stacks_with_a_gap": 100.0, "channel_gap_ev": 3.137, "values": {"electron_barrier_ev": 0.554, "hole_barrier_ev": 2.651, "insulator_gap_ev": 6.342, "density_g_cm3": 6.628, "optical_permittivity": 3.307}, "standard_errors_of_sampling": {"electron_barrier_ev": 0.094, "hole_barrier_ev": 0.103, "insulator_gap_ev": 0.091, "density_g_cm3": 0.045, "optical_permittivity": 0.015}, "partly_crystallised_but_counted_with_the_rest": {"stacks": "0 of 10", "cells_of_the_glass": "0 of 6"}, "definitions": "The barrier for holes is the channel's valence edge less the insulator's, and that for electrons is the insulator's conduction edge less the channel's. By our own rule, the glass's valence edge passes over one filled level for every 20 anions, which in oxides usually puts it 0.2 to 0.7 eV under the highest, and with nitrogen can put it further. Its conduction edge passes over up to as many empty levels that are spread over fewer than ten atoms.", "run_times": ["r²SCAN and HSE06 on the channel's crystal in our DFT code (8 atoms): 8 s on 16 vCPUs (Intel Xeon).", "melt, quench and vibrations of the glass with PET-MAD, 6 runs (105 atoms): 2,084 to 3,190 s each on 4 vCPUs (AMD EPYC).", "r²SCAN relaxation of the glass in our DFT code, 6 runs (105 atoms): 154 to 418 s each on 16 vCPUs (Intel Xeon).", "levels of the glass in our DFT code, once with HSE06 and twice with dielectric-dependent PBE0, 6 runs (105 atoms): 184 to 761 s each on 16 vCPUs (AMD EPYC, Intel Xeon).", "melt and quench of the insulator on the channel with PET-MAD, 10 runs (280 atoms): 566 to 3,637 s each on 16 vCPUs (AMD EPYC, Intel Xeon).", "r²SCAN relaxation of the stack in our DFT code, 10 runs (376 atoms): 188 to 374 s each on 16 vCPUs (AMD EPYC, Intel Xeon)."]}